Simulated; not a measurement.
{"formula": "LaPoI", "space_group": "Pmmn", "property": "Bader charges", "method": {"name": "r²SCAN+rVV10, with Bader's analysis of the density", "program": "our DFT code", "known_error": "In our tests on over 100 crystals, our DFT code's and VASP's mean charges of an element differed by 0.01 e in the median, and by about 0.3 e at most, in perchlorates, where our DFT code's match a calculation with all the electrons."}, "notes": ["A Bader charge is not an oxidation state: in a salt it's usually smaller, and in an alloy it also counts how the atoms share the space.", "Our own script averages the atoms' charges, and gives any maximum of the density on a bond between two like atoms of a non-metal or metalloid to those atoms.", "The values leave out spin–orbit coupling.", "The remaining notes are on the crystal's structure and ground state.", "Nearly all the compounds of Po from which the hull is built are copies of like elements' compounds, so a missing competing phase is likelier than usual.", "Without spin–orbit coupling, the gap in r²SCAN+rVV10 of a compound of Pb, Bi or Po can be far wider than the real one, as it is in PbTe and Bi₂Te₃.", "With spin–orbit coupling a gap in r²SCAN+rVV10 is usually too narrow, so it needn't be nearer the real one than the gap without."], "values": {"mean_charges_e": {"La": 1.75, "Po": -1.09, "I": -0.66}, "mean_basin_volumes_Å3": {"La": 24.2, "Po": 53.0, "I": 54.4}}, "structure": {"origin_choice": 2, "cell": {"a": 4.663, "b": 6.5, "c": 8.785}, "sites": [["La", "2a", 0.25, 0.25, 0.1496], ["Po", "2b", 0.25, 0.75, 0.118], ["I", "2b", 0.25, 0.75, 0.6034]], "relaxed_in": "r²SCAN+rVV10", "starting_structure": "a guess, made by putting other elements into another crystal's structure, with its cell estimated from like compounds, by learned potentials and a fit to DFT's volumes"}, "ground_state": {"method": "r²SCAN+rVV10", "program": "our DFT code", "energy_above_hull_meV_per_atom": 72, "magnetic_order": "none"}, "run_times": {"this_property": ["Our DFT code, r²SCAN+rVV10 single point with Bader charges (6 atoms, 144 k-points): 28 s on 4 vCPUs (Intel Xeon)."]}}